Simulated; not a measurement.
{"formula": "NaBa3NbS6", "space_group": "R-3c", "property": "spin–orbit splittings at the band edges", "method": {"name": "r²SCAN with spin–orbit coupling", "program": "dft", "known_error": "In our tests on 11 semiconductors with no atom heavier than tellurium, r²SCAN's split-off energies were typically 5% under the measured ones (in Carrier and Wei, arXiv:cond-mat/0403409), while its gaps are usually too narrow, and its spin splittings have had only one test against measurement (Sakano et al., arXiv:1205.3005)."}, "notes": ["The bands, and so the gap, were made self-consistent with spin–orbit coupling, with no atom moved.", "The crystal has an inversion, which with time reversal keeps every level twofold, so no band's spins are split.", "The remaining notes are on the crystal's structure and ground state.", "The gap in r²SCAN+rVV10 is typically 20 to 30% too narrow, by our tests."], "caution": "Some of these results are doubtful; see the notes after them.", "values": {"r²SCAN_gap_without_the_coupling_eV": 1.3, "r²SCAN_gap_with_the_coupling_eV": 1.23, "valence_top_at": "Γ", "conduction_bottom_at": "Γ", "valence_spin_splitting_meV": 0, "valence_spin_splitting_coefficient_α_eV_Å": 0, "conduction_spin_splitting_meV": 0, "conduction_spin_splitting_coefficient_α_eV_Å": 0}, "structure": {"cell": {"a": 11.896, "c": 14.076}, "sites": [["Na", "6a", 0, 0, 0.25], ["Ba", "18e", 0.3709, 0, 0.25], ["Nb", "6b", 0, 0, 0], ["S", "36f", 0.0244, 0.1796, 0.3966]], "relaxed_in": "r²SCAN+rVV10", "starting_structure": "a guess, made by putting other elements into another crystal's structure, and relaxing or resizing it with learned potentials"}, "ground_state": {"method": "r²SCAN+rVV10", "program": "dft", "energy_above_hull_meV_per_atom": 0, "magnetic_order": "none"}, "notes_on_the_results": {"notes": ["Without the coupling, the conduction edge at Γ has three levels within 200 meV. With it, the second pair of levels there lies 66 meV higher than the first, and the third 230 meV higher. The closest fit to one threefold level has a split-off energy of 83 meV. That doesn't count as a value, since unrelated levels can fit an energy so far under their spread by chance.", "Without the coupling, the valence edge isn't a threefold level that lies clear of the other bands, so it gets no split-off energy."]}, "run_times": {"this_property": ["r²SCAN single point, 2 runs (22 atoms): 16 s (3×3×3 k-mesh) and 28 s (80 k-points) on 4 vCPUs (Intel Xeon).", "r²SCAN single point with band energies (22 atoms, 3×3×3 k-mesh, bands at 27 k-points): 16 s on 16 vCPUs (Intel Xeon).", "r²SCAN single point with band energies (22 atoms, 3×3×3 k-mesh, bands at 9 k-points): 22 s on 4 vCPUs (Intel Xeon).", "r²SCAN+SOC single point with band energies (22 atoms, 3×3×3 k-mesh, with a search for the band edges over many further k-points): 26 s on 16 vCPUs (Intel Xeon).", "Together these used 16 vCPU-minutes."]}}